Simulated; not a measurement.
{"title": "CHF₃ breaking its C–F bond, on bare Co(0001)", "sort": "an etchant's dissociation", "process": "chemical etching, by neutral molecules or atoms in a vacuum, with no ions, light or solvent", "equation": "the surface + CHF₃(g) → CHF₂ (on 2 Co) + F (on 3 Co)", "notation": "A star marks an atom that is bound to the rest of the solid, a dot a dangling bond, and (g) one molecule or atom in the gas.", "surface": "bare Co(0001).", "molecules": ["CHF₃, trifluoromethane"], "series": [{"series": "A molecule breaks one of its bonds on a bare surface (the surface: bare Co(0001))", "what_changes": "the etchant", "here": "CHF₃"}, {"series": "A molecule breaks one of its bonds on a bare surface (the etchant: CHF₃)", "what_changes": "the surface and its site", "here": "bare Co(0001)"}], "method": {"slab": "The slab was cut from the bulk crystal, with 4 atomic layers. The lowest 2 are held at the bulk's places. For this record DFT relaxed all but the 32 held atoms of the slab's 64 (Co₆₄), in a periodic cell of 9.85 by 9.85 Å at 120° (0.84 nm²) that is 22.5 Å high.", "dft": "Plane-wave PAW DFT, with a cutoff of 570 eV (around which the plane waves fade out), a 3×3 mesh of k-points shifted from Γ by 0.5 and 0.5 of a step, Gaussian smearing of 0.2 eV and a dipole correction. Each gas is one molecule in a box, at the same cutoff. Structures were converged on r²SCAN+rVV10's own forces, to 0.03 eV/Å unless a doubt says otherwise, by our optimiser, in which a learned potential only chooses the next point. Each energy is then a single point with a search for lower electronic states, magnetic ones included. That search keeps the metal's magnetic order.", "search": "Paths were searched with the potential PET-MAD (PET-MAD-S 1.6, learned from r²SCAN without spin), with D3(BJ) added. From 2 choices of reacting atoms it relaxed 112 poses with the bonds half made, tried to climb from 22 of them to saddles, and drove the bonds from 10 other starts, and found 9 paths, repeats included. The choices were of these sorts: with only F drawn to Co; with F drawn to Co and C to Co. 6 of the lowest paths were then tried in DFT. The record gives one that runs downhill from the gas if there is one, and otherwise the lowest, preferring those without side reactions. Each saddle has a negative curvature in DFT, and was followed down on both sides. A lower path, or another reaction altogether, may exist. Any barrier between the gas and the path's start wasn't searched for in DFT. Beside those counts, a second search from 35 new starts, with another learned potential, offered DFT no further path. The lowest product was sought from poses of the whole gas, and then by 402 relaxations in another learned potential, with the fragments set down at random sites or as in like cases' products. DFT relaxed 4 of the forms that those searches gave. The times that are listed leave out those searches' runs on the potentials.", "zero_point_terms": "They are harmonic, from the vibrations of 6 atoms at and around the reacting bonds, with all the others held."}, "known_errors": ["This sort of step hasn't been checked against measurements. Where 17 saddles from the same search were set against experiments, mostly for small molecules on silicon and metals, r²SCAN+rVV10's energy from the gas was off by 0.38 eV on average (70% of their mean size), and too low in 16. In a related check of 14 measured bonds of H, O, Cl and I atoms to metals, r²SCAN+rVV10 overbound by a mean 12% (28% in the four with a halogen), where RPBE erred by 5%.", "In a random 44 steps with a whole barrier, a harder search from another seed moved that by a mean 0.04 eV (3%), and lowered no highest saddle by over 0.05 eV, but in two it found only a barrier 0.3 or 0.5 eV (5 or 48%) higher. Of eight with a partial or stray path, it lowered one by 1.05 eV (75% of those barriers' mean). Of 11 with no barrier, it gave a saddle in one. ", "Energies are electronic ones, extrapolated to no smearing, with no zero-point, thermal or entropy terms and no spin–orbit coupling. They hold for this slab and coverage, and the slab's size wasn't varied for this case."], "reacting_bonds": {"mechanism_searched": "One C–F bond parts. The halves were drawn towards open atoms of the surface, but are free to end anywhere, or to part further.", "site_and_mechanism": "with only F drawn to Co", "bonds_to_break": ["F67–C65"], "pairs_that_the_search_drew_together": ["Co49–F67"]}, "outcome": "One saddle was found on the path.", "values": [{"quantity": "barrier", "definition": "The energy of the saddle less that of the path's start.", "eV": {"r²SCAN+rVV10": 1.35, "rev-vdW-DF2": 1.4, "RPBE": 1.61}, "agreement": "The slab's 2 methods with dispersion span 0.05 eV, or 4% of r²SCAN+rVV10's value.", "zero_point_term_to_add_eV": {"r²SCAN+rVV10": -0.11}}, {"quantity": "saddle's energy from the gas", "definition": "The energy of the saddle less that of the reactants apart. It's negative where the saddle lies below the gas's level.", "eV": {"r²SCAN+rVV10": 1.11, "rev-vdW-DF2": 1.25, "RPBE": 1.77}, "zero_point_term_to_add_eV": {"r²SCAN+rVV10": -0.1}}, {"quantity": "reverse barrier", "definition": "The energy of the saddle less that of the path's end.", "eV": {"r²SCAN+rVV10": 1.85, "rev-vdW-DF2": 1.6, "RPBE": 1.22}, "agreement": "The slab's 2 methods with dispersion span 0.25 eV, or 14% of r²SCAN+rVV10's value.", "zero_point_term_to_add_eV": {"r²SCAN+rVV10": -0.03}}, {"quantity": "largest rise", "definition": "Each method's own largest rise from one state to a later one, between the reactants and the products, among the states that it calculated. In r²SCAN+rVV10 it's from the path's start to the saddle.", "eV": {"r²SCAN+rVV10": 1.35, "rev-vdW-DF2": 1.4, "RPBE": 1.77}, "agreement": "The slab's 2 methods with dispersion span 0.05 eV, or 4% of r²SCAN+rVV10's value.", "zero_point_term_to_add_eV": {"r²SCAN+rVV10": -0.11}}, {"quantity": "adsorption energy", "definition": "The energy of the path's start less that of the reactants apart. It's negative where the gas binds, before it reacts. Only places near the reacting sites were searched.", "eV": {"r²SCAN+rVV10": -0.24, "rev-vdW-DF2": -0.15, "RPBE": 0.16}, "zero_point_term_to_add_eV": {"r²SCAN+rVV10": 0.01}}, {"quantity": "reaction energy", "definition": "The energy of the path's end less that of the reactants apart. It's negative where the step releases energy. The product is the minimum in which this path ends, and may not be the lowest.", "eV": {"r²SCAN+rVV10": -0.74, "rev-vdW-DF2": -0.35, "RPBE": 0.55}, "zero_point_term_to_add_eV": {"r²SCAN+rVV10": -0.07}}], "rate_constants": {"about": "log₁₀ of rates in s⁻¹ over one saddle at one site, by harmonic transition-state theory. Each takes its method's energies, and r²SCAN+rVV10's quantum vibrations of the atoms that the zero-point terms cover, with those under 50 cm⁻¹ raised to that. The spread is that of the methods with dispersion. It isn't the whole error, since tunnelling, other paths, anharmonic motion and the other atoms' entropy are left out. None is given where a barrier is too low for the theory, or from a molecule that the method binds by under 3kT. They haven't been checked against measurements, and aren't rates of growth or etching.", "tables": [{"of": "From the gas over the saddle. It's for a free site and an ideal gas at 1 Torr, and holds while adsorbed molecules mostly desorb again. None is given where they would mostly fill the site.", "rates": [{"celsius": 25, "log10_per_second": {"r²SCAN+rVV10": -15.4, "rev-vdW-DF2": -17.8, "RPBE": -26.6}, "spread_in_decades": 2.4}, {"celsius": 250, "log10_per_second": {"r²SCAN+rVV10": -7.3, "rev-vdW-DF2": -8.7, "RPBE": -13.7}, "spread_in_decades": 1.4}, {"celsius": 600, "log10_per_second": {"r²SCAN+rVV10": -2.8, "rev-vdW-DF2": -3.6, "RPBE": -6.6}, "spread_in_decades": 0.8}]}, {"of": "From the path's start over the saddle. The molecule can desorb instead, so this doesn't rank gases by how readily they react.", "rates": [{"celsius": 25, "log10_per_second": {"r²SCAN+rVV10": -8.9, "rev-vdW-DF2": -9.8, "RPBE": null}, "spread_in_decades": 0.9}, {"celsius": 250, "log10_per_second": {"r²SCAN+rVV10": 0.4, "rev-vdW-DF2": -0.1, "RPBE": null}, "spread_in_decades": 0.5}, {"celsius": 600, "log10_per_second": {"r²SCAN+rVV10": 5.5, "rev-vdW-DF2": null, "RPBE": null}}]}, {"of": "Backwards from the path's end over the saddle.", "rates": [{"celsius": 25, "log10_per_second": {"r²SCAN+rVV10": -17.2, "rev-vdW-DF2": -13.0, "RPBE": -6.7}, "spread_in_decades": 4.2}, {"celsius": 250, "log10_per_second": {"r²SCAN+rVV10": -3.6, "rev-vdW-DF2": -1.3, "RPBE": 2.4}, "spread_in_decades": 2.3}, {"celsius": 600, "log10_per_second": {"r²SCAN+rVV10": 3.6, "rev-vdW-DF2": 5.0, "RPBE": 7.2}, "spread_in_decades": 1.4}]}]}, "notes": ["A separate search over sites and conformers found no product of this equation alone that lies more than 0.05 eV below this path's."], "states": {"about": "All of these are r²SCAN+rVV10's, unless a key names another method. An atom's number is its place in the cell, and a bonded neighbour is any atom within about 1.3 times the sum of the covalent radii, which at a saddle can be a mere contact. Energies count from the surface before the step, with any arriving gas far away. An imaginary wavenumber is from DFT's curvature along a direction that the optimiser's model gave, so its size is a lower limit. Stiff vibrations are the harmonic ones above 1300 cm⁻¹, of the atoms around the reacting bonds alone. Atoms' moments are Hirshfeld's. Where a molecule has no bound empty level, its LUMO is a state of its box. A d band's centre is taken from 10 eV below the Fermi level to 5 eV above. The dipole is the whole cell's, and is positive where its positive end is on top.", "in_order": [{"state": "the surface before the step", "is": "a minimum", "bonded_neighbours_Å": {"Co49": "9 Co at 2.39 to 2.46"}, "bader_charges_e": {"Co49": -0.02}, "moments_muB": {"cell": 114.56, "Co49": 1.8}, "work_function_eV": 5.11, "d_band_centres_from_the_fermi_level_eV": {"Co49": -1.72}, "cell's_moment_by_method_muB": {"r²SCAN+rVV10": 114.6, "rev-vdW-DF2": 106.6, "RPBE": 107.5}, "dipole_e_Å": 0.02}, {"state": "the arriving gas", "is": "a molecule of CHF₃", "lengths_Å": {"F67–C65": 1.34}, "stiff_vibrations_per_cm": [1378, 1383, 3103], "bonded_neighbours_Å": {"C65": "H66 1.09, F68 1.34, F67 1.34, F69 1.34", "F67": "C65 1.34"}, "bader_charges_e": {"C65": 1.93, "F67": -0.67}, "homo_lumo_gap_eV": {"r²SCAN+rVV10": 9.86}}, {"state": "the path's start", "is": "a minimum", "energy_eV": -0.24, "lengths_Å": {"F67–C65": 1.34, "Co49–F67": 3.08}, "stiff_vibrations_per_cm": [1369, 1372, 3078], "bonded_neighbours_Å": {"Co49": "9 Co at 2.40 to 2.47", "C65": "H66 1.09, F68 1.33, F69 1.34, F67 1.34", "F67": "C65 1.34"}, "bader_charges_e": {"Co49": 0.01, "C65": 1.91, "F67": -0.69, "sum over the atoms from the gas": -0.05}, "moments_muB": {"cell": 114.56, "Co49": 1.81, "C65": -0.01, "F67": 0.0}, "work_function_eV": 5.2, "dipole_e_Å": -0.01}, {"state": "the saddle", "is": "a saddle", "energy_eV": 1.11, "lengths_Å": {"F67–C65": 1.96, "Co49–F67": 2.13}, "imaginary_wavenumber_per_cm": 413, "stiff_vibrations_per_cm": [1387, 3173], "bonded_neighbours_Å": {"Co49": "F67 2.13, 9 Co at 2.42 to 2.53", "C65": "H66 1.08, F69 1.30, F68 1.30", "F67": "Co52 2.13, Co49 2.13"}, "bader_charges_e": {"Co49": 0.13, "C65": 1.53, "F67": -0.69, "sum over the atoms from the gas": -0.33}, "moments_muB": {"cell": 114.48, "Co49": 1.84, "C65": -0.29, "F67": 0.05}, "work_function_eV": 4.25, "dipole_e_Å": 0.43, "other_bonds_since_the_reactants": "Co52–F67 formed"}, {"state": "the path's end", "is": "a minimum", "energy_eV": -0.74, "lengths_Å": {"F67–C65": 3.41, "Co49–F67": 2.03}, "stiff_vibrations_per_cm": [1318, 3041], "bonded_neighbours_Å": {"Co49": "F67 2.03, 9 Co at 2.41 to 2.58", "C65": "H66 1.09, F68 1.38, F69 1.44, Co54 1.96", "F67": "Co52 2.02, Co64 2.02, Co49 2.03"}, "bader_charges_e": {"Co49": 0.27, "C65": 0.83, "F67": -0.71, "sum over the atoms from the gas": -1.15}, "moments_muB": {"cell": 114.9, "Co49": 1.95, "C65": -0.04, "F67": 0.11}, "work_function_eV": 5.15, "dipole_e_Å": 0.0, "other_bonds_since_the_reactants": "Co52–F67, Co53–F69, Co54–C65 and Co64–F67 formed"}]}, "structures": {"about": "Positions in Å of the reacting groups and the atoms that hold them, with the vacuum along +z. The minima and saddles are r²SCAN+rVV10's. The slab is periodic in its plane, so two bonded atoms may be printed a cell apart.", "the path's start": "Co49 1.23 0.72 12.00; Co52 2.46 -1.42 11.98; Co53 3.69 0.72 12.00; Co54 2.46 2.85 11.98; Co64 -0.01 -1.42 11.99; C65 2.41 1.42 15.45; H66 2.41 2.41 14.98; F67 1.32 0.73 15.07; F68 2.41 1.52 16.78; F69 3.50 0.73 15.07", "the saddle": "Co49 1.23 0.75 12.04; Co52 2.49 -1.44 12.05; Co53 3.72 0.73 11.97; Co54 2.46 2.85 11.98; Co64 -0.04 -1.44 12.03; C65 1.90 -0.07 15.41; H66 2.03 0.99 15.20; F67 1.31 -0.66 13.64; F68 0.90 -0.43 16.16; F69 2.95 -0.80 15.58", "the path's end": "Co49 1.19 0.77 12.06; Co52 2.50 -1.46 12.04; Co53 3.74 0.73 12.06; Co54 2.47 2.86 12.11; Co64 -0.05 -1.45 12.04; C65 2.56 2.35 14.00; H66 3.02 3.10 14.65; F67 1.22 -0.73 13.44; F68 1.36 2.00 14.57; F69 3.38 1.18 14.19"}, "run_times": ["search for the step's paths with the learned potential PET-MAD and D3(BJ) (69 atoms): 1,846 s on 16 vCPUs (AMD EPYC).", "starts for a second search with the learned potential PET-MAD and D3(BJ) (69 atoms): 223 s on 8 vCPUs (Intel Xeon).", "searches for saddles and their ends with a learned potential, and not DFT (69 atoms): 73 s on one shared H100.", "r²SCAN+rVV10 relaxation, with the learned potential PET-OMat choosing the steps (64 atoms): 376 s on 16 vCPUs (AMD EPYC).", "r²SCAN+rVV10 single point, with a search for lower electronic states, 10 runs (64 to 69 atoms): 281 to 1,210 s each on 16 vCPUs (AMD EPYC, AMD EPYC 9755, Intel Xeon, Intel Xeon 6975P-C, Intel Xeon Platinum 8488C).", "r²SCAN+rVV10 relaxation of a molecule in the DFT code, with the learned potential PET-MAD choosing the steps (5 atoms): 20 s on 8 vCPUs (AMD EPYC).", "r²SCAN+rVV10 single point of a molecule in the DFT code, with a search for lower electronic states (5 atoms): 22 s on 8 vCPUs (AMD EPYC).", "r²SCAN+rVV10 search for saddles and their ends in the DFT code, with the learned potential PET-MAD choosing the steps (69 atoms): 30,224 s on 16 vCPUs (Intel Xeon).", "r²SCAN+rVV10 relaxation, with the learned potential PET-MAD choosing the steps, 6 runs (69 atoms): 503 to 1,337 s each on 16 vCPUs (AMD EPYC, AMD EPYC 9755, Intel Xeon 6975P-C).", "rev-vdW-DF2 single point of a molecule in the DFT code, with a search for lower electronic states (5 atoms): 11 s on 8 vCPUs (AMD EPYC).", "RPBE single point of a molecule in the DFT code, with a search for lower electronic states (5 atoms): 7 s on 8 vCPUs (AMD EPYC).", "rev-vdW-DF2 single point, with a search for lower electronic states (64 atoms): 251 s on 16 vCPUs (Intel Xeon).", "RPBE single point, with a search for lower electronic states (64 atoms): 192 s on 16 vCPUs (Intel Xeon).", "rev-vdW-DF2 single points on 3 structures in the DFT code, with a search for lower electronic states (69 atoms): 949 s on 16 vCPUs (AMD EPYC).", "RPBE single points on 3 structures in the DFT code, with a search for lower electronic states (69 atoms): 758 s on 16 vCPUs (Intel Xeon).", "r²SCAN+rVV10 force constants by finite differences in the DFT code, 4 runs (64 to 69 atoms): 502 to 7,106 s each on 16 vCPUs (AMD EPYC, Intel Xeon).", "r²SCAN+rVV10 force constants by finite differences in the DFT code (5 atoms): 59 s on 8 vCPUs (AMD EPYC)."]}